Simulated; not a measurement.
{"formula": "CaScNi2As2", "space_group": "P6_3/mmc", "property": "plasma frequency and Fermi velocity", "method": {"name": "r²SCAN", "program": "The DFT code and BoltzTraP2 26.3.1", "known_error": "In our tests on 28 metals, its plasma frequencies missed the measured ones by 13% in the median and were mostly too high, most of all in the magnets Fe and FeSn, at 1.7 and 2.6 times the measured."}, "notes": ["BoltzTraP2 interpolated the bands from 3740 irreducible k-points. The sums over the Fermi surface are at 300 K, without spin–orbit coupling. The plasma frequency is Drude's, unscreened. All electrons are taken to have one mean free path λ, which isn't calculated. Correlations that make electrons heavier are left out."], "structure": {"cell": {"a": 4.088, "c": 14.193}, "sites": [["Ca", "2b", 0, 0, 0.25], ["Sc", "2a", 0, 0, 0], ["Ni", "4f", "1/3", "2/3", 0.0909], ["As", "4f", "1/3", "2/3", 0.6118]], "relaxed_in": "r²SCAN", "starting_structure": "a calculated one, made by putting other elements into a structure from the Materials Project or the Crystallography Open Database and relaxing it with the learned potential PET-OMat"}, "values": {"plasma_frequency_eV": 3.51, "rms_fermi_velocity_1e5_m_per_s": 4.63, "resistivity_times_mean_free_path_1e-16_ohm_m2": 19.3, "lowest_plasma_frequency_eV": 3.19, "highest_plasma_frequency_eV": 4.07, "resistivity_times_mean_free_path_along_best_axis_1e-16_ohm_m2": 12.4, "resistivity_times_mean_free_path_along_worst_axis_1e-16_ohm_m2": 26.8}, "ground_state": {"method": "r²SCAN", "program": "dft", "energy_above_hull_meV_per_atom": 22, "magnetic_order": "none"}, "notes_on_the_results": {"notes": ["The plasma frequency is 3.19 eV in the ab plane and 4.07 along c, with a root mean square of 3.51. On their own k-mesh, these sums have 0.38 states per eV and atom at the Fermi level.", "The resistivity times λ is 26.8 × 10⁻¹⁶ Ω m² in the ab plane and 12.4 along c, with a harmonic mean of 19.3."]}, "run_times": {"this_property": ["r²SCAN single point with band energies (12 atoms, 300 k-points, bands at 57 k-points): 22 s on 4 vCPUs (AMD EPYC).", "r²SCAN single point with band energies, 14 runs (12 atoms, 300 k-points): from 8 s (bands at 90 k-points) to 37 s (bands at 935 k-points) on 16 vCPUs (AMD EPYC), summing to 5.3 min.", "BoltzTraP2, band interpolation and Boltzmann transport, 5 runs (12 atoms): from 4 s (11 bands, 90 irreducible k-points) to 18 s (11 bands, 1,344 irreducible k-points) on 4 vCPUs (Intel Xeon), summing to 46 s.", "BoltzTraP2, band interpolation and Boltzmann transport (12 atoms, 11 bands, 3,740 irreducible k-points): 89 s on 32 vCPUs (Intel Xeon).", "Together these used 2.3 vCPU-hours."]}}